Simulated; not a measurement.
{"formula": "TiCoPtIn", "space_group": "F-43m", "property": "orbital make-up of the electronic states", "method": {"name": "r²SCAN, with Löwdin's projections of the states", "program": "our DFT code", "known_error": "In our tests on 61 crystals, our DFT code and VASP agreed within 0.05 eV on a centre and 1 point on a share nine times in ten, but another choice of orbitals often changes a share by 10 to 60% of itself, and typically moves a centre by 0.1 eV, or by 0.3 for an early metal's d and 0.7 for a metal's p."}, "notes": ["Our DFT code projects the states on free atoms' orbitals, made orthogonal by Löwdin's method, and our own script averages over energy, so counts and shares are approximate.", "A shell's centre is the mean energy of the middle 80% of its filled states, over all its element's atoms, and its marks are the means around their 10% and 90% points. Its count includes its share of the bonds, so a formally empty shell has one too.", "Energies are from the Fermi level, and states are counted down to −12 eV, or −17 for Ti 3d, In 5s and In 5p. A shell may have gaps between its marks, so its centre is a mean and needn't be a level. Weight in a distant band can pull a mark far out, and the centre too.", "Densities of states are of both spins, and are converged to about 5%, except beside narrow peaks and in dips. Those at the Fermi level are averaged over about 0.1 eV, so beside a steep edge they take in its tail.", "The rest of the states lies in shells that aren't named, such as most elements' outer s, or in no orbital, as between the atoms. Most metals' empty p shells aren't projected on, so their neighbours' counts and shares take in part of that weight.", "These states are calculated without spin–orbit coupling, which would split In 5p and Pt 5d.", "The remaining notes are on the crystal's structure and ground state.", "r²SCAN puts the magnetic metals Cr, Fe and Co too low in energy beside many of their compounds, so one that has been made can seem unstable, most of all where that element is among its competing phases.", "r²SCAN can give a metal moments that are too large, or that the real one lacks, and can choose the wrong order."], "caution": "The crystal's structure or ground state is in some doubt; see the notes after the results.", "structure": {"cell": {"a": 6.291}, "sites": [["Ti", "4a", 0, 0, 0], ["Co", "4c", 0.25, 0.25, 0.25], ["Pt", "4d", 0.75, 0.75, 0.75], ["In", "4b", 0.5, 0.5, 0.5]], "relaxed_in": "r²SCAN", "starting_structure": "a calculated one from the Alexandria database"}, "values": {"filled_shells": {"Ti 3d": {"electrons_per_atom": 2.9, "centre_eV": -2.33, "lower_mark_eV": -5.4, "upper_mark_eV": -0.4}, "Co 3d": {"electrons_per_atom": 7.8, "centre_eV": -2.44, "lower_mark_eV": -4.2, "upper_mark_eV": -1.2}, "Pt 5d": {"electrons_per_atom": 8.9, "centre_eV": -4.23, "lower_mark_eV": -5.5, "upper_mark_eV": -2.5}, "In 5s": {"electrons_per_atom": 1.2, "centre_eV": -7.11, "lower_mark_eV": -9.1, "upper_mark_eV": -2.5}, "In 5p": {"electrons_per_atom": 2.7, "centre_eV": -3.77, "lower_mark_eV": -6.6, "upper_mark_eV": -1.0}}, "states_at_the_fermi_level_per_eV_per_atom": 0.24, "mean_states_per_eV_per_atom_in_ranges_from_the_fermi_level": {"−1.5 to 0 eV": 0.63, "−0.3 to 0 eV": 0.31, "0 to 0.3 eV": 0.2, "0 to 1.5 eV": 0.98}, "shares_at_the_fermi_level_percent": {"Ti 3d": 57, "Pt 5d": 13, "In 5p": 10, "Co 3d": 10, "In 5s": 1, "the rest": 9}, "states_at_the_fermi_level_per_eV_per_atom_of_its_element": {"Ti 3d": 0.55, "Co 3d": 0.098, "Pt 5d": 0.12, "In 5s": 0.005, "In 5p": 0.1}}, "ground_state": {"method": "r²SCAN", "program": "our DFT code", "energy_above_hull_meV_per_atom": 13, "magnetic_order": "ferromagnetic", "kind_of_order_is_decided_in_this_method": false}, "notes_on_the_results": {"notes": ["Within 1.5 eV of the Fermi level the density of states, per eV and atom and averaged over about 0.1 eV, is highest (2.24) at +1.10 eV. Within 1.5 eV of the Fermi level it is lowest (0.19) at +0.15 eV.", "The remaining notes are on the crystal's structure and ground state.", "The magnetic order is undecided, since the lowest states are too close to rank with confidence."]}, "run_times": {"this_property": ["Our DFT code, r²SCAN single point with density of states (4 atoms, 10×10×10 k-mesh, 18×18×18 k-mesh for the density of states, spin-polarised): 62 s on 4 vCPUs (Intel Xeon)."]}}